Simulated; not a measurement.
{"material": "amorphous SiO₂/largely crystalline HfO₂ with an oxide layer of 50% Dy and 50% Zr, at 10.9×10¹⁴ cations/cm²", "family": "thinner and thicker dipole layers between amorphous silica and largely crystalline hafnia", "design": {"dopant": "Dy", "codopant": "Zr", "share": 50, "cations": 12}, "added_cations_1e14_per_cm2": {"Dy": 5.44, "Zr": 5.44}, "method": "Learned potentials made this structure. NEP89 quenched the two films, and PET-MAD relaxed them, and then, with every mass set to 25 u, melted the middle of the stack at 5000 K, held it at 3200 K for 4.5 ps, cooled it to 1400 K in 9 ps and then to 100 K, and relaxed it. r²SCAN in our DFT code at 500 eV (PAW, Γ point, dipole correction) then relaxed it for up to 12 steps, towards 0.12 eV/Å. Atoms tagged 0 stayed where the potentials put them, and those tagged 2 moved as one body. The undoped stacks' and crystalline oxides' values were calculated beforehand in our DFT code, with the same PAW files. A threshold shift is the vacuum step of a blank, which is the same stack with a layer of HfO₂, less this stack's. The learned potential is poor for open 4f shells, so it melted Y in place of Dy, and only the DFT relaxation tells the two apart. There Dy is trivalent, with its 4f electrons held in the core, so their levels are left out of the gap. The blank's layer has as many cations as this one. What HSE06 adds to the blank is taken from a blank with eight. No cell was tested for whether bonds still join the silica to the hafnia.", "check_against_measurements": "At this dose the method failed its check. With La, Al and Y, mean shifts from the blank were 0.37 V off, where predicting no shift gives 0.29, though the three came out in the measured order. From the stack with no layer, which wasn't the check's zero, they were 0.20 V off. The measured values were interpolated or scaled from other doses, and the other elements and quantities are unchecked at this one. Measured with Dy alone, in other stacks: about −0.25 V from a 1 nm cap, of which an unknown share reached the interface (Van Elshocht et al., Journal of Vacuum Science and Technology B 27, 209, 2009). No measured shift was compared for Zr.", "limits": "There is no silicon channel, gate metal or fixed charge, and the layer was put at the interface by hand. The potentials have no explicit long-range electrostatics. PET-MAD's energies favour large dipoles more than r²SCAN's do, so it probably exaggerates differences between layers. The slab's free faces can set its gap. The melt's height is fixed by an assumed volume for each oxide, which the added thickness mostly repeats.", "note": "This is one small glass. Its step scatters from glass to glass by 0.6 to 1.2 V, depending on the layer, so only the mean of many is a prediction. A state's shares are as our DFT code divides it among the atoms, and another division would give other shares.", "caution": "Some of these results are doubtful; see the notes after them.", "zero_of_the_shifts": "The blank only adds HfO₂ to HfO₂, which should shift nothing, yet its vacuum step lies 0.41 ± 0.05 V from that of the stack with no layer, for an unknown cause. So the zero of these shifts is unsure by about that much, and those from the blank were mostly more negative than the measured ones. This layer's mean shift is negative from the blank and positive from the stack with no layer, so the calculation doesn't show which way it moves a threshold.", "threshold_shift_of_all_cells_V": {"mean": -0.297, "standard_error": 0.068, "cells": 128, "mean_from_the_stack_with_no_layer": 0.113}, "r2SCAN": {"vacuum_step_hafnia_less_silica_eV": -1.598, "slab_gap_eV": 4.362, "highest_filled_state_shares": {"O": 0.95, "Si": 0.0, "Hf": 0.01, "Zr": 0.01, "Dy": 0.02}, "lowest_empty_state_shares": {"O": 0.4, "Si": 0.0, "Hf": 0.59, "Zr": 0.0, "Dy": 0.01}, "threshold_shift_V": -0.272, "largest_force_left_eV_per_angstrom": 0.112, "dopants": {"Dy": {"effective_coordination_number": 5.46, "oxygen_bond_angstrom": 2.291, "share_of_its_oxygens_on_Si": 0.26, "share_of_its_oxygens_on_Hf": 0.52}, "Zr": {"effective_coordination_number": 5.28, "oxygen_bond_angstrom": 2.078, "share_of_its_oxygens_on_Si": 0.38, "share_of_its_oxygens_on_Hf": 0.27}}, "Si_O_Si_bridges": 42, "oxygens_on_one_Si": 12, "O_O_bonds": 0}, "structure_from_the_learned_potentials": {"cell_angstrom": [10.5, 10.5, 30.0], "elements": "O Si Si O Si Si O O O O O O O O Si Si O Si O O Si O Si O O O O O O O O O Si Si Si Si O Si O O O O O O O O O Si Si Si O O Si O Si Si Si O O Si O Si O O O O O O O O Si O O O O Hf O Hf Hf O O Hf O O Hf O O O O O O O O O Hf O O O O Hf Hf O Hf Hf Hf O O Hf O Hf O O Hf Hf Hf O Hf O Hf Hf O Hf O O O O O O O O O O O O Hf O O Hf O O Hf Hf O O Zr O O O Dy O Dy O O O O Zr O Dy Dy Zr Zr O O O O O O Dy O O O Zr Dy O Zr O O", "tags": "001111010100100111101010100001111000001110011111100001000101111000001001212112212111211222221112121212211222212222211212111111122121111222211212111111111111111111111111111111111", "positions_angstrom": [[3.792, 8.636, 7.563], [7.759, 6.128, 5.83], [9.721, 1.233, 9.408], [8.633, 6.982, 12.204], [0.041, 8.787, 8.874], [4.028, 8.916, 10.753], [2.529, 9.743, 5.634], [4.016, 5.296, 9.789], [0.84, 8.974, 7.437], [9.589, 7.452, 8.74], [9.82, 1.981, 7.966], [0.315, 0.647, 5.946], [3.023, 7.634, 10.9], [5.934, 2.507, 5.54], [5.158, 8.145, 8.304], [7.299, 0.474, 11.212], [9.658, 8.916, 13.568], [3.23, 0.925, 9.022], [1.776, 2.968, 12.287], [5.305, 6.587, 7.922], [0.04, 10.186, 14.092], [7.894, 6.068, 7.441], [2.89, 5.994, 10.771], [7.062, 10.428, 5.494], [6.228, 2.84, 9.914], [6.581, 5.103, 5.382], [7.075, 1.338, 7.692], [5.059, 8.904, 5.257], [7.426, 7.683, 5.421], [5.254, 8.326, 9.876], [4.352, 9.236, 12.268], [6.182, 0.278, 10.049], [6.18, 3.097, 11.546], [0.003, 4.905, 5.969], [1.467, 10.311, 6.719], [2.9, 5.617, 5.763], [6.392, 8.9, 7.562], [5.436, 4.038, 5.847], [1.447, 5.725, 10.152], [2.957, 5.697, 12.382], [8.424, 1.308, 10.386], [0.161, 3.307, 5.816], [8.515, 2.015, 5.643], [7.145, 4.205, 12.159], [1.454, 9.598, 14.673], [0.592, 8.447, 10.355], [3.054, 1.993, 10.243], [0.341, 2.107, 12.074], [6.073, 1.512, 8.961], [7.073, 1.446, 6.074], [10.377, 5.223, 7.568], [4.625, 1.343, 8.271], [3.629, 8.592, 5.927], [9.041, 5.285, 9.885], [6.535, 8.962, 5.923], [9.963, 1.967, 6.346], [4.356, 5.309, 8.187], [0.317, 1.825, 10.461], [9.2, 5.596, 5.248], [3.275, 2.342, 11.823], [3.272, 10.026, 9.836], [8.236, 8.379, 12.942], [9.745, 10.174, 9.011], [1.372, 5.433, 5.295], [4.016, 4.548, 5.176], [2.956, 5.472, 7.389], [5.168, 4.098, 7.463], [2.117, 0.875, 7.793], [1.376, 4.537, 17.395], [3.246, 7.139, 5.356], [9.157, 5.873, 8.421], [2.894, 9.819, 18.898], [4.306, 7.442, 24.824], [9.517, 3.974, 18.982], [0.808, 10.257, 24.779], [5.99, 10.267, 20.669], [4.212, 9.087, 21.118], [0.808, 3.637, 23.289], [4.308, 8.888, 23.302], [7.375, 8.641, 16.886], [6.06, 5.052, 22.807], [0.608, 2.607, 19.508], [7.819, 6.346, 20.214], [9.33, 9.127, 19.087], [4.307, 3.636, 23.291], [2.548, 3.56, 15.029], [9.27, 1.32, 19.477], [6.06, 10.302, 22.817], [0.807, 5.002, 24.764], [7.806, 10.256, 24.778], [7.81, 5.003, 24.764], [2.558, 5.051, 22.808], [7.801, 3.783, 21.097], [4.94, 6.327, 19.653], [2.602, 0.144, 20.7], [7.805, 2.198, 24.82], [2.296, 6.561, 14.925], [7.805, 7.443, 24.822], [8.019, 2.262, 17.085], [6.057, 6.298, 24.394], [7.946, 7.466, 18.391], [4.306, 2.196, 24.822], [0.808, 8.89, 23.304], [2.684, 9.595, 16.668], [7.822, 2.721, 19.006], [2.558, 2.522, 23.007], [9.558, 7.776, 23.012], [7.808, 8.89, 23.303], [9.556, 10.302, 22.822], [6.162, 5.179, 20.659], [6.057, 7.775, 23.011], [2.557, 10.303, 22.82], [9.557, 6.297, 24.394], [9.556, 1.055, 24.403], [2.557, 6.298, 24.394], [10.349, 4.943, 14.806], [9.545, 5.166, 20.738], [0.808, 2.199, 24.819], [9.67, 10.262, 20.743], [6.057, 1.051, 24.401], [2.594, 2.295, 19.171], [0.673, 7.92, 19.048], [3.562, 1.208, 12.923], [0.836, 1.12, 20.834], [0.577, 3.821, 21.104], [0.59, 1.859, 17.517], [6.341, 1.392, 19.461], [9.557, 2.523, 23.008], [4.312, 10.254, 24.776], [6.121, 8.838, 19.282], [4.309, 5.002, 24.764], [4.58, 3.837, 21.056], [0.199, 6.642, 20.454], [0.889, 9.126, 20.946], [4.211, 8.09, 19.249], [9.558, 5.051, 22.806], [6.056, 2.523, 23.008], [7.806, 3.638, 23.29], [2.558, 7.777, 23.012], [6.222, 3.964, 18.934], [4.565, 2.715, 19.48], [2.557, 1.053, 24.402], [7.817, 9.596, 21.246], [0.808, 7.443, 24.823], [8.835, 4.783, 13.225], [4.083, 3.806, 17.524], [4.221, 8.31, 17.21], [3.308, 0.954, 16.349], [7.672, 1.846, 14.786], [4.002, 9.237, 14.967], [2.838, 8.18, 13.427], [7.098, 7.985, 14.008], [7.916, 4.131, 14.944], [6.313, 0.004, 14.955], [5.602, 2.548, 15.126], [2.344, 2.854, 16.868], [2.434, 7.112, 18.607], [3.179, 5.968, 16.863], [9.623, 0.222, 17.333], [10.283, 6.606, 10.837], [4.564, 0.914, 14.639], [0.402, 0.665, 12.83], [6.712, 1.618, 12.278], [9.586, 0.509, 15.142], [0.167, 5.452, 12.444], [9.861, 6.91, 17.877], [9.619, 2.919, 12.776], [6.144, 4.449, 16.367], [7.75, 9.627, 11.954], [5.209, 6.314, 15.819], [7.63, 5.768, 17.376], [1.66, 4.934, 13.853], [9.677, 4.95, 16.842], [4.598, 3.301, 11.913], [5.921, 8.346, 15.575], [0.825, 9.316, 17.342], [4.319, 1.13, 20.823]]}, "structure_after_r2SCAN": {"cell_angstrom": [10.5, 10.5, 30.0], "elements": "O Si Si O Si Si O O O O O O O O Si Si O Si O O Si O Si O O O O O O O O O Si Si Si Si O Si O O O O O O O O O Si Si Si O O Si O Si Si Si O O Si O Si O O O O O O O O Si O O O O Hf O Hf Hf O O Hf O O Hf O O O O O O O O O Hf O O O O Hf Hf O Hf Hf Hf O O Hf O Hf O O Hf Hf Hf O Hf O Hf Hf O Hf O O O O O O O O O O O O Hf O O Hf O O Hf Hf O O Zr O O O Dy O Dy O O O O Zr O Dy Dy Zr Zr O O O O O O Dy O O O Zr Dy O Zr O O", "tags": "001111010100100111101010100001111000001110011111100001000101111000001001212112212111211222221112121212211222212222211212111111122121111222211212111111111111111111111111111111111", "positions_angstrom": [[3.792, 8.636, 7.563], [7.759, 6.128, 5.83], [9.703, 1.239, 9.396], [8.66, 6.925, 12.098], [0.043, 8.803, 8.865], [4.106, 8.981, 10.739], [2.529, 9.743, 5.634], [4.063, 5.313, 9.793], [0.84, 8.974, 7.437], [9.601, 7.454, 8.735], [9.82, 1.981, 7.966], [0.315, 0.647, 5.946], [3.083, 7.702, 10.886], [5.934, 2.507, 5.54], [5.158, 8.145, 8.304], [7.287, 0.445, 11.173], [9.75, 8.84, 13.366], [3.225, 0.956, 9.005], [1.75, 2.999, 12.226], [5.305, 6.587, 7.922], [0.093, 10.135, 13.894], [7.894, 6.068, 7.441], [2.931, 6.062, 10.713], [7.062, 10.428, 5.494], [6.213, 2.833, 9.89], [6.581, 5.103, 5.382], [7.075, 1.338, 7.692], [5.059, 8.904, 5.257], [7.426, 7.683, 5.421], [5.299, 8.333, 9.868], [4.476, 9.273, 12.247], [6.178, 0.26, 10.012], [6.139, 3.079, 11.512], [0.003, 4.905, 5.969], [1.467, 10.311, 6.719], [2.9, 5.617, 5.763], [6.392, 8.9, 7.562], [5.436, 4.038, 5.847], [1.519, 5.813, 10.035], [2.954, 5.762, 12.317], [8.414, 1.302, 10.385], [0.161, 3.307, 5.816], [8.515, 2.015, 5.643], [7.118, 4.173, 12.114], [1.507, 9.56, 14.473], [0.619, 8.472, 10.335], [3.01, 2.076, 10.16], [0.33, 2.122, 12.015], [6.068, 1.507, 8.945], [7.073, 1.446, 6.074], [10.377, 5.223, 7.568], [4.625, 1.343, 8.271], [3.629, 8.592, 5.927], [9.064, 5.273, 9.875], [6.535, 8.962, 5.923], [9.963, 1.967, 6.346], [4.356, 5.309, 8.187], [0.293, 1.897, 10.401], [9.2, 5.596, 5.248], [3.235, 2.368, 11.745], [3.311, 10.082, 9.853], [8.284, 8.331, 12.833], [9.732, 10.176, 9.01], [1.372, 5.433, 5.295], [4.016, 4.548, 5.176], [2.956, 5.472, 7.389], [5.168, 4.098, 7.463], [2.117, 0.875, 7.793], [1.377, 4.44, 17.285], [3.246, 7.139, 5.356], [9.157, 5.873, 8.421], [2.94, 9.826, 18.615], [4.32, 7.504, 24.508], [9.498, 3.987, 18.688], [0.823, 10.318, 24.463], [6.011, 10.281, 20.371], [4.231, 9.123, 20.829], [0.822, 3.699, 22.973], [4.323, 8.95, 22.986], [7.445, 8.743, 16.683], [6.074, 5.114, 22.492], [0.626, 2.656, 19.188], [7.819, 6.383, 19.968], [9.342, 9.149, 18.833], [4.322, 3.698, 22.975], [2.518, 3.561, 14.838], [9.291, 1.347, 19.2], [6.074, 10.364, 22.502], [0.821, 5.064, 24.448], [7.82, 10.318, 24.463], [7.824, 5.065, 24.448], [2.572, 5.112, 22.492], [7.806, 3.81, 20.794], [4.948, 6.275, 19.262], [2.62, 0.234, 20.378], [7.82, 2.26, 24.504], [2.314, 6.559, 14.834], [7.82, 7.505, 24.507], [8.067, 2.166, 16.819], [6.071, 6.36, 24.078], [7.944, 7.523, 18.17], [4.32, 2.258, 24.506], [0.822, 8.952, 22.988], [2.726, 9.58, 16.465], [7.842, 2.695, 18.701], [2.573, 2.584, 22.691], [9.572, 7.837, 22.697], [7.822, 8.951, 22.987], [9.571, 10.364, 22.507], [6.186, 5.185, 20.336], [6.071, 7.837, 22.695], [2.571, 10.365, 22.504], [9.571, 6.359, 24.078], [9.57, 1.117, 24.087], [2.572, 6.36, 24.078], [10.333, 5.134, 14.62], [9.558, 5.2, 20.43], [0.822, 2.26, 24.503], [9.703, 10.308, 20.453], [6.071, 1.113, 24.085], [2.629, 2.213, 18.927], [0.686, 7.949, 18.797], [3.508, 1.177, 12.765], [0.843, 1.176, 20.541], [0.59, 3.865, 20.788], [0.622, 1.794, 17.246], [6.354, 1.38, 19.147], [9.571, 2.585, 22.693], [4.326, 10.316, 24.46], [6.153, 8.798, 19.041], [4.323, 5.064, 24.449], [4.6, 3.864, 20.744], [0.209, 6.686, 20.224], [0.927, 9.187, 20.636], [4.229, 8.073, 19.017], [9.573, 5.112, 22.491], [6.07, 2.585, 22.692], [7.82, 3.699, 22.974], [2.572, 7.838, 22.696], [6.258, 3.96, 18.62], [4.6, 2.709, 19.194], [2.572, 1.115, 24.086], [7.84, 9.642, 20.944], [0.822, 7.504, 24.507], [8.833, 4.818, 13.08], [4.099, 3.768, 17.285], [4.281, 8.282, 17.008], [3.358, 0.933, 16.099], [7.744, 1.856, 14.558], [4.056, 9.222, 14.807], [2.896, 8.127, 13.316], [7.191, 7.896, 13.915], [7.978, 4.147, 14.824], [6.393, -0.043, 14.742], [5.647, 2.511, 14.903], [2.365, 2.782, 16.631], [2.441, 7.131, 18.386], [3.222, 5.917, 16.731], [9.602, 0.185, 17.08], [10.341, 6.61, 10.759], [4.652, 0.851, 14.395], [0.45, 0.638, 12.661], [6.657, 1.582, 12.23], [9.603, 0.445, 14.905], [0.187, 5.316, 12.247], [9.868, 6.933, 17.654], [9.595, 2.866, 12.774], [6.152, 4.463, 16.122], [7.761, 9.591, 11.887], [5.208, 6.306, 15.593], [7.61, 5.844, 17.137], [1.643, 4.962, 13.728], [9.663, 5.021, 16.635], [4.565, 3.316, 11.878], [5.963, 8.356, 15.418], [0.845, 9.317, 17.107], [4.366, 1.154, 20.559]]}, "notes_on_the_results": {"known_limit": "Where our DFT code holds a lanthanide's 4f shell in the core, it uses pslibrary's PAW files with an added f projector. That projector was set by agreement with VASP, so a repeat in VASP isn't wholly independent. "}, "run_times": ["melt and quench of 2 cells with the learned potential PET-MAD, 64 runs (177 atoms): 2,281 to 5,021 s each on 4 vCPUs (AMD EPYC, Intel Xeon).", "r²SCAN relaxation in our DFT code, 128 runs (177 atoms): 111 to 1,542 s each on 16 vCPUs (AMD EPYC, Intel Xeon).", "HSE06 single point in our DFT code, 4 runs (177 atoms): 526 to 774 s each on 16 vCPUs (AMD EPYC)."]}